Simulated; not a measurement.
{"formula": "BaGe2As2", "space_group": "P4_2mc", "property": "point defect", "of": {"defect": "Se on As's site"}, "method": {"name": "r²SCAN+rVV10 supercell at one k-point, searched from several starting structures in PBEsol, corrected for its size, and set against HSE06's band edges", "program": "VASP 6.6.1, with our DFT code for the band edges and the permittivity, and pydefect 0.10.1 for the correction", "known_error": "Twenty donors' levels were 0.15 eV from measured ones on average, but the seven deeper than 0.1 eV were 0.4 off and the worst 1.4; formation energies were 0.5 eV off for Schottky and Frenkel pairs, nearly all in halides, and a like calculation of neutral oxygen vacancies was 0.8 eV off."}, "notes": ["Charges from +3 to −1 were calculated, in a supercell of 60 atoms whose images lie 11.1 Å apart. There, at one mean-value k-point, away from Γ, VASP relaxed 13 defect structures with PBEsol, and then, with r²SCAN+rVV10, the best at each charge that the defect held. A relaxation stops, often at its first step in the second functional, once it is predicted to gain under 4 meV more in the first or 8 meV in the second, and that gain is counted. One that runs out of steps may have up to 50 meV left. The size correction (after Kumagai and Oba) uses a static permittivity of 17 to 21 by axis.", "Only the nearest neighbours are listed, so longer bonds may be left out."], "caution": "The crystal's structure or ground state is in some doubt; see the notes after the results.", "values": {"host_band_gap_eV": 0.7, "stable_charges": [1, 0], "transition_levels": [{"charges": "+1/0", "above_valence_band_eV": 0.69, "below_conduction_band_eV": 0.01, "kind": "shallow donor"}], "formation_energy_with_fermi_level_at_valence_band_top_eV": {"+1": 1.0, "0": 1.69, "-1": 2.41}, "formation_energy_with_fermi_level_in_mid_gap_eV": 1.35, "growth_for_these_energies": {"favours_the_defect": "most", "chemical_potentials_from_elements_at_0_K_eV": {"Se": -1.84, "As": -0.11}, "in_equilibrium_with": ["elemental Ge", "solid GeAs from the Materials Project", "solid BaSe from the Materials Project"]}}, "structure": {"cell": {"a": 7.815, "c": 8.663}, "sites": [["Ba", "2a", 0, 0, 0], ["Ba", "2c", 0, 0.5, 0.023], ["Ge", "4e", 0.1633, 0.5, 0.6076], ["Ge", "4e", 0.3346, 0.5, 0.3673], ["As", "8f", 0.2307, 0.2457, 0.7555]], "relaxed_in": "r²SCAN+rVV10", "starting_structure": "a measured one from the Crystallography Open Database"}, "ground_state": {"method": "r²SCAN+rVV10", "program": "our DFT code", "energy_above_hull_meV_per_atom": 0, "magnetic_order": "none"}, "notes_on_the_results": {"notes": ["Aligned by the mean electrostatic potential, HSE06's valence-band top lies 0.15 eV below r²SCAN+rVV10's, and its conduction-band bottom 0.23 eV above r²SCAN+rVV10's, whose gap is 0.32 eV with the supercell's settings. Unless it is said below, a deep level stays put while those edges move, so its depth changes by that edge's shift.", "The level (+1/0) is shallow: no deeper state of its electron was found by a search that began in PBEsol, and a hydrogen-like model with a calculated band mass of 0.3 free-electron masses binds it by roughly 0.011 eV. No negative state was found to be stable in the gap (though −1 misses by only 0.02 eV).", "At a charge of +1, it has 2 Ge at 2.48 Å, where As had 2 Ge at 2.42 Å.", "At a charge of −1 it or the atoms near it can rearrange, but the best such structure that was found misses being stable by 0.02 eV where it comes nearest: it has 1 Ge at 2.41 Å, where As had 2 Ge at 2.42 Å (of which 1 Ge is now 3.70 Å away), and one Ge atom has moved 1.2 Å away from the defect's site.", "At a charge of −1 the extra electrons spread widely from each of the search's usual starting structures that settled in PBEsol, whose conduction band lies too low. So three distorted starting structures were relaxed again at a k-point where that band lies 0.44 eV higher. The lowest structure that kept those electrons localised was relaxed in r²SCAN+rVV10 at the usual k-point, and kept them there too.", "The remaining notes are on the crystal's structure and ground state.", "In r²SCAN+rVV10, a gap as narrow as this crystal's is often half the real one, or less."]}, "run_times": {"this_property": ["Our DFT code, r²SCAN single point, 2 runs (20 atoms): 18 s (3×3×3 k-mesh) and 43 s (5×5×5 k-mesh) on 4 vCPUs (AMD EPYC).", "Our DFT code, r²SCAN single point with band energies, 2 runs (20 atoms, 48 k-points): 18 s (bands at 16 k-points) and 30 s (bands at 46 k-points) on 16 vCPUs (AMD EPYC).", "Our DFT code, r²SCAN single point with band energies (20 atoms, 32 k-points, bands at 4 k-points): 26 s on 4 vCPUs (AMD EPYC).", "Our DFT code, HSE06 single point with band energies (20 atoms, 32 k-points, bands at 1 k-point): 2.2 min on 32 vCPUs (AMD EPYC).", "Our DFT code, r²SCAN DFPT Γ-point phonons, permittivity and Born charges with their ground state (20 atoms, 5×5×5 k-mesh, further k-points of its own for the field's response): 7.5 min on 16 vCPUs (AMD EPYC).", "pydefect, finite-size charge corrections, 13 runs: 2 to 3 s each on 4 vCPUs, summing to 34 s.", "Its runs, timed or not, include those on the perfect crystal, and any on an element, but not those behind its hull of competing phases."]}}